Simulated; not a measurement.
{"formula": "Mg3As2", "space_group": "R-3c", "property": "band gap under pressure", "method": {"name": "r²SCAN, from cells of slightly less and more volume with the shape and atoms relaxed, at 0 K", "program": "dft", "known_error": "In our tests of r²SCAN on nine mostly stiff crystals without moments, the gap's dE/d ln V was on average 1.0 eV from the measured one and its dE/dP 7 meV per GPa, though a soft crystal's error per GPa can be many times that."}, "notes": ["The remaining notes are on the crystal's structure and ground state.", "The gap in r²SCAN is typically 20 to 30% too narrow, by our tests."], "caution": "Some of these results are doubtful; see the notes after them.", "values": {"gap_slope_with_pressure_meV_per_GPa": null, "gap_slope_with_log_volume_eV": null, "least_direct_gap_slope_with_log_volume_eV": 3.37, "hydrostatic_bulk_modulus_GPa": 48.7}, "structure": {"cell": {"a": 6.82, "c": 16.783}, "sites": [["Mg", "18e", 0.277, 0, 0.25], ["As", "12c", 0, 0, 0.1326]], "relaxed_in": "r²SCAN", "starting_structure": "a calculated one from the Open Quantum Materials Database"}, "ground_state": {"method": "r²SCAN", "program": "dft", "energy_above_hull_meV_per_atom": 69, "band_gap_eV": 1.39, "magnetic_order": "none"}, "notes_on_the_results": {"notes": ["With 2% less and more volume (steps of 0.02 in ln V), and the shape and atoms relaxed, the pressure changes by +1.01 and −0.94 GPa, which is a bulk modulus of 48.7 GPa. Each 1% of volume changes a by 0.19% and c by 0.61%.", "The r²SCAN gap changes by −67 meV when squeezed and by +56 meV when stretched. Those make no single slope. The squeezed side alone gives a dE/d ln V of 3.35 eV and the stretched side 2.80, and neither counts as a result.", "The least direct gap changes by −70 meV when squeezed and by +65 meV when stretched, so its dE/d ln V is 3.37 eV and its dE/dP is −69.3 meV per GPa.", "The remaining notes are on the crystal's structure and ground state.", "The crystal lies 69 meV per atom above another structure of this formula, a measured one (COD 1011347) in space group Ia-3."]}, "run_times": {"this_property": ["r²SCAN relaxation in a fixed cell, 5 runs (10 atoms, 6×6×6 k-mesh): from 7 s (1 step) to 15 s (4 steps) on 16 vCPUs (Intel Xeon), summing to 51 s.", "r²SCAN single point with band energies, 3 runs (10 atoms, 50 k-points): from 12 s (bands at 28 k-points) to 17 s (bands at 27 k-points) on 4 vCPUs (Intel Xeon), summing to 45 s.", "Together these used 17 vCPU-minutes."]}}